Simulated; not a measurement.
{"formula": "PtCrRhO6", "space_group": "P-31c", "property": "electric field gradients and quadrupole couplings", "method": {"name": "r²SCAN", "program": "dft", "known_error": "In our tests on 74 crystals, none a known magnet or with a U, 83 quadrupole couplings lay typically 10% from the measured ones, but small ones can be far off, and in four salts with nearly degenerate d orbitals Fe's Mössbauer splittings were mostly 1.6 to 3 times too large."}, "notes": ["The gradients are for atoms at rest. Vzz is the tensor's principal value of largest size. A coupling is the size of eQVzz/h, for the isotope's tabulated quadrupole moment Q (Stone, IAEA, INDC(NDS)-0833, 2021).", "Spin–orbit coupling is left out, which can move the gradients at and beside Pt. In our tests it moved some heavy elements' by next to nothing, and Bi's in Bi₂Se₃ by over half.", "The gradients are those of the magnetic state, whose order, uneven filling of the orbitals or slight distortion can give a site a gradient or an asymmetry that the structure's symmetry forbids. Where it makes a site's atoms differ, the largest is given. An NQR line leaves out the hyperfine field of that order, which would split it.", "The remaining notes are on the crystal's structure and ground state.", "Without a U, r²SCAN can turn an insulating oxide or halide with moments into a metal.", "The magnetic orders were compared without spin–orbit coupling, which is strong on Rh, and can change which is lowest.", "r²SCAN can give a metal moments that are too large, or that the real one lacks, and can choose the wrong order."], "caution": "Some of these results are doubtful; see the notes after them.", "structure": {"cell": {"a": 4.96, "c": 8.477}, "sites": [["Pt", "2c", "1/3", "2/3", 0.25], ["Cr", "2d", "2/3", "1/3", 0.25], ["Rh", "2b", 0, 0, 0], ["O", "12i", 0.0134, 0.3468, 0.6256]], "relaxed_in": "r²SCAN", "starting_structure": "a calculated one from the Alexandria database"}, "values": {"sites": {"Pt": {"Vzz_1e21_V_per_m2": null}, "Cr": {"Vzz_1e21_V_per_m2": 3.79, "asymmetry": 0.0, "isotope": "53Cr", "quadrupole_coupling_size_MHz": 13.8, "highest_NQR_line_MHz": 6.88}, "Rh": {"Vzz_1e21_V_per_m2": 6.31, "asymmetry": 0.0}, "O": {"Vzz_1e21_V_per_m2": -9.96, "asymmetry": 0.98, "isotope": "17O", "quadrupole_coupling_size_MHz": 6.17, "highest_NQR_line_MHz": 1.64}}}, "ground_state": {"method": "r²SCAN", "program": "dft", "energy_above_hull_meV_per_atom": 85, "magnetic_order": "ferrimagnetic"}, "notes_on_the_results": {"notes": ["In 10²¹ V/m², Vzz comes out as +1.12 (asymmetry 0.00) at Pt. That isn't given as a value, since it's what is left of large parts that cancel, on which our codes have disagreed.", "By Löwdin's projections, O's p orbital along the axis of Vzz holds 1.75 electrons, and the two across it 1.55 each on average. These counts move charge from anions to cations, so they compare only between sites with like neighbours, and to about 0.03 electron. In our tests an imbalance of under 0.2 electron followed the gradient poorly.", "At Cr and Rh, a coarser mesh of k-points may change the gradient by up to a quarter, or by 0.04 × 10²¹ V/m² where it is small.", "Where the asymmetry is near 1, Vzz's sign and axis say little."]}, "run_times": {"this_property": ["r²SCAN single point with electric field gradients, 2 runs (18 atoms, spin-polarised): 19 s (600 k-points) and 40 s (1,296 k-points) on 16 vCPUs (AMD EPYC).", "r²SCAN single point (18 atoms, 600 k-points, spin-polarised): 34 s on 16 vCPUs (AMD EPYC).", "Together these used 25 vCPU-minutes."]}}